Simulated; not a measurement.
{"formula": "CsScCl3", "space_group": "P6_3/mmc", "property": "shifts of the vibrations at Γ with pressure", "method": {"name": "harmonic modes at Γ, from force constants by displacements in r²SCAN+rVV10, in cells with 2% less and more volume, with the shape and atoms relaxed, in the same magnetic order", "program": "The DFT code, with our own scripts for the modes and their slopes", "known_error": "In our only test on a metal, Sb, the slope was nearly twice the measured one, while in 14 insulators without moments, half of 62 measured slopes, all under 10 cm⁻¹ per GPa, were met within 0.4."}, "notes": ["A Grüneisen parameter is −d ln ν/d ln V, and a slope is that times the frequency over the bulk modulus, both at zero pressure and 0 K.", "In our tests, two codes' Grüneisen parameters differed by up to 0.15 for lines above 170 cm⁻¹, and mostly by up to 0.4 for those from 90 to 150, and none under 90 was compared. For a line near 90 cm⁻¹ that pressure softens fast, they were −5.9 and −4.4.", "In our tests on 20 non-magnetic metals in r²SCAN, 1.5 times the k-points along each axis changed the highest line's Grüneisen parameter by 3% or less in 18, and by 10 and 14% in the other two.", "The k-points can move a metal's low modes far: in our tests a denser mesh raised one by half in one metal, and made a large imaginary one real in another.", "The remaining notes are on the crystal's structure and ground state.", "Without a U, r²SCAN+rVV10 can turn an insulating oxide or halide with moments into a metal.", "r²SCAN+rVV10 can give a metal moments that are too large, or that the real one lacks, and can choose the wrong order."], "caution": "Some of these results are doubtful; see the notes after them.", "values": {"highest_mode_slope_cm-1_per_GPa": 8.4, "highest_mode_gruneisen_parameter": 0.61, "least_gruneisen_parameter_of_modes_from_50_cm-1": 0.4, "modes": [{"frequency_cm-1": 51, "symmetry": "B1g", "allowed_in": "neither Raman nor infrared", "gruneisen_parameter": 2.9, "slope_cm-1_per_GPa": 6.6, "kinetic_energy_and_motion": "Cs 100%"}, {"frequency_cm-1": 55, "symmetry": "E2g", "allowed_in": "Raman", "gruneisen_parameter": 2.2, "slope_cm-1_per_GPa": 5.4, "kinetic_energy_and_motion": "Cs 98%"}, {"frequency_cm-1": 56, "symmetry": "A2g", "allowed_in": "neither Raman nor infrared", "gruneisen_parameter": 3.7, "slope_cm-1_per_GPa": 9.4, "kinetic_energy_and_motion": "Cl 100%"}, {"frequency_cm-1": 65, "symmetry": "A2u", "allowed_in": "infrared", "gruneisen_parameter": 3.4, "slope_cm-1_per_GPa": 10.1, "kinetic_energy_and_motion": "Cs 53%, Cl 31%, Sc 16%"}, {"frequency_cm-1": 72, "symmetry": "E1u", "allowed_in": "infrared", "gruneisen_parameter": 3.2, "slope_cm-1_per_GPa": 10.4, "kinetic_energy_and_motion": "Cs 53%, Cl 33%"}, {"frequency_cm-1": 109, "symmetry": "B1u", "allowed_in": "neither Raman nor infrared", "gruneisen_parameter": 1.5, "slope_cm-1_per_GPa": 7.3, "kinetic_energy_and_motion": "Cl 100%"}, {"frequency_cm-1": 117, "symmetry": "E2g", "allowed_in": "Raman", "gruneisen_parameter": 1.8, "slope_cm-1_per_GPa": 9.4, "kinetic_energy_and_motion": "Cl 98%"}, {"frequency_cm-1": 131, "symmetry": "E1u", "allowed_in": "infrared", "gruneisen_parameter": 1.1, "slope_cm-1_per_GPa": 6.4, "kinetic_energy_and_motion": "Cl 86%"}, {"frequency_cm-1": 137, "symmetry": "E2u", "allowed_in": "neither Raman nor infrared", "gruneisen_parameter": 0.4, "slope_cm-1_per_GPa": 2.4, "kinetic_energy_and_motion": "Cl 70%, Sc 30%"}, {"frequency_cm-1": 158, "symmetry": "B2u", "allowed_in": "neither Raman nor infrared", "gruneisen_parameter": 3.2, "slope_cm-1_per_GPa": 23.3, "kinetic_energy_and_motion": "Sc 62%, Cl 38%"}, {"frequency_cm-1": 160, "symmetry": "E1g", "allowed_in": "Raman", "gruneisen_parameter": 0.8, "slope_cm-1_per_GPa": 6.1, "kinetic_energy_and_motion": "Cl 100%"}, {"frequency_cm-1": 202, "symmetry": "B1g", "allowed_in": "neither Raman nor infrared", "gruneisen_parameter": 1.19, "slope_cm-1_per_GPa": 11.0, "kinetic_energy_and_motion": "Cl 100%"}, {"frequency_cm-1": 209, "symmetry": "E2g", "allowed_in": "Raman", "gruneisen_parameter": 0.9, "slope_cm-1_per_GPa": 8.6, "kinetic_energy_and_motion": "Cl 100%; stretches Sc–Cl"}, {"frequency_cm-1": 228, "symmetry": "A2u", "allowed_in": "infrared", "gruneisen_parameter": 0.68, "slope_cm-1_per_GPa": 7.1, "kinetic_energy_and_motion": "Sc 68%, Cl 32%; stretches Sc–Cl"}, {"frequency_cm-1": 251, "symmetry": "E2u", "allowed_in": "neither Raman nor infrared", "gruneisen_parameter": 0.7, "slope_cm-1_per_GPa": 8.0, "kinetic_energy_and_motion": "Sc 70%, Cl 30%; stretches Sc–Cl"}, {"frequency_cm-1": 254, "symmetry": "A1g", "allowed_in": "Raman", "gruneisen_parameter": 0.86, "slope_cm-1_per_GPa": 9.9, "kinetic_energy_and_motion": "Cl 100%; stretches Sc–Cl"}, {"frequency_cm-1": 273, "symmetry": "B2u", "allowed_in": "neither Raman nor infrared", "gruneisen_parameter": 1.32, "slope_cm-1_per_GPa": 16.4, "kinetic_energy_and_motion": "Cl 62%, Sc 38%; stretches Sc–Cl"}, {"frequency_cm-1": 302, "symmetry": "E1u", "allowed_in": "infrared", "gruneisen_parameter": 0.61, "slope_cm-1_per_GPa": 8.4, "kinetic_energy_and_motion": "Sc 57%, Cl 43%; stretches Sc–Cl"}], "bulk_modulus_GPa": 22, "percent_change_of_axes_for_1_percent_of_volume": {"a": 0.41, "c": 0.18}}, "structure": {"cell": {"a": 7.368, "c": 5.904}, "sites": [["Cs", "2c", "1/3", "2/3", 0.25], ["Sc", "2a", 0, 0, 0], ["Cl", "6h", 0.8345, 0.669, 0.25]], "relaxed_in": "r²SCAN+rVV10", "starting_structure": "a measured one from the Crystallography Open Database"}, "ground_state": {"method": "r²SCAN+rVV10", "program": "dft", "energy_above_hull_meV_per_atom": 4, "magnetic_order": "ferromagnetic", "kind_of_order_is_decided_in_this_method": false}, "notes_on_the_results": {"notes": ["In frozen waves, with the same functional and other k-points, the mode nearest to the one at 273 cm⁻¹ lies at 291, so that frequency is doubtful.", "If it's really a metal, free electrons largely hide the infrared lines.", "A separate calculation of its harmonic spectrum, by frozen waves, found no imaginary mode at its own wavevectors."]}, "run_times": {"this_property": ["r²SCAN+rVV10 relaxation in a fixed cell, 5 runs (10 atoms, 441 k-points, spin-polarised): from 15 s (2 steps) to 25 s (3 steps) on 16 vCPUs (AMD EPYC), summing to 92 s.", "r²SCAN+rVV10 finite-difference Γ-point phonons with their ground state, 3 runs (10 atoms, 441 k-points, spin-polarised): 8.1 to 9.4 min each on 16 vCPUs (Intel Xeon), summing to 26 min.", "Together these used 7.4 vCPU-hours."]}}